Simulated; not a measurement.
{"formula": "Rb2Ga3", "space_group": "I4/mmm", "property": "electric field gradients and quadrupole couplings", "method": {"name": "r²SCAN", "program": "dft", "known_error": "In our tests on 74 crystals, 83 quadrupole couplings of various elements lay typically 10% from the measured ones, and within 25% four times in five, though small ones can be far off."}, "notes": ["The gradients are for atoms at rest. Vzz is the tensor's principal value of largest size. A coupling is the size of eQVzz/h, for the isotope's tabulated quadrupole moment Q (Stone, IAEA, INDC(NDS)-0833, 2021). A site's number counts its element's sites in the structure's order."], "caution": "The crystal's structure or ground state is in some doubt; see the notes after the results.", "values": {"sites": {"Rb1": {"Vzz_1e21_V_per_m2": -0.46, "asymmetry": 0.0, "isotope": "87Rb", "quadrupole_coupling_size_MHz": 1.5, "highest_NQR_line_MHz": 0.749}, "Rb2": {"Vzz_1e21_V_per_m2": 3.1, "asymmetry": 0.0, "isotope": "87Rb", "quadrupole_coupling_size_MHz": 10.0, "highest_NQR_line_MHz": 5.0}, "Ga1": {"Vzz_1e21_V_per_m2": -7.68, "asymmetry": 0.0, "Vzz_axis": "along c", "isotope": "69Ga", "quadrupole_coupling_size_MHz": 31.8, "highest_NQR_line_MHz": 15.9}, "Ga2": {"Vzz_1e21_V_per_m2": -2.5, "asymmetry": 0.49, "Vzz_axis": "at right angles to c (towards a neighbouring Ga)", "isotope": "69Ga", "quadrupole_coupling_size_MHz": 10.3, "highest_NQR_line_MHz": 5.36}}}, "structure": {"cell": {"a": 6.167, "c": 15.518}, "sites": [["Rb", "4d", 0, 0.5, 0.25], ["Rb", "4e", 0, 0, 0.3901], ["Ga", "4e", 0, 0, 0.1311], ["Ga", "8i", 0.2931, 0, 0]], "relaxed_in": "r²SCAN", "starting_structure": "a calculated one, made by putting other elements into a structure from the Materials Project or the Crystallography Open Database and relaxing it with the learned potential PET-OMat"}, "ground_state": {"method": "r²SCAN", "program": "dft", "energy_above_hull_meV_per_atom": 0, "magnetic_order": "none"}, "notes_on_the_results": {"notes": ["By Löwdin's projections, Ga1's p orbital along the axis of Vzz holds 1.00 electrons, and the two across it 0.69 each on average; Ga2's p orbital along the axis of Vzz holds 0.78 electrons, and the two across it 0.77 each on average. These counts move charge from anions to cations, so they compare only between sites with like neighbours, and to about 0.03 electron. In our tests such counts followed large changes of a gradient, but not always those of about 10%.", "The remaining notes are on the crystal's structure and ground state.", "In r²SCAN, a gap as narrow as this crystal's is often half the real one, or less."]}, "run_times": {"this_property": ["r²SCAN single point with electric field gradients (10 atoms, 147 k-points): 13 s on 4 vCPUs (Intel Xeon).", "r²SCAN single point (10 atoms, 147 k-points): 23 s on 4 vCPUs (Intel Xeon).", "Together these used 2.4 vCPU-minutes."]}}